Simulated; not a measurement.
{"formula": "K6Na3GaSb4", "space_group": "P6_3/mmc", "property": "point defect", "of": {"defect": "Mg on Ga's site"}, "method": {"name": "r²SCAN+rVV10 supercell at one k-point, searched from several starting structures in PBEsol, corrected for its size, and set against HSE06's band edges", "program": "VASP 6.6.1, with our DFT code for the band edges and the permittivity, and pydefect 0.10.1 for the correction", "known_error": "Twenty-four acceptors' levels were 0.26 eV from measured ones on average, and mostly too deep, and localised holes were up to 0.8 eV too deep; formation energies were 0.5 eV off for Schottky and Frenkel pairs, nearly all in halides, and a like calculation of neutral oxygen vacancies was 0.8 eV off."}, "notes": ["Charges from +1 to −1 were calculated, in a supercell of 56 atoms whose images lie 10.1 Å apart. There, at one mean-value k-point, away from Γ, VASP relaxed eleven defect structures with PBEsol, and then, with r²SCAN+rVV10, the best at each charge that the defect held. A relaxation stops, often at its first step in the second functional, once it is predicted to gain under 4 meV more in the first or 8 meV in the second, and that gain is counted. One that runs out of steps may have up to 50 meV left. The size correction (after Kumagai and Oba) uses a static permittivity of 9.8 to 12.2 by axis.", "Only the nearest neighbours are listed, so longer bonds may be left out.", "The remaining notes are on the crystal's structure and ground state.", "Without spin–orbit coupling, a narrow gap in r²SCAN+rVV10 of a compound of Sb, Te, Hg or Tl can be too wide as well as too narrow."], "caution": "Some of these results are doubtful; see the notes after them.", "values": {"host_band_gap_eV": 1.38, "stable_charges": [0, -1], "further_charges_may_be_stable": true, "transition_levels": [{"charges": "0/-1", "above_valence_band_eV": 0.77, "below_conduction_band_eV": 0.61, "kind": "hole localised at the defect"}], "formation_energy_with_fermi_level_at_valence_band_top_eV": {"+1": 0.85, "0": 0.5, "-1": 1.27}, "formation_energy_with_fermi_level_in_mid_gap_eV": 0.5, "growth_for_these_energies": {"favours_the_defect": "most", "chemical_potentials_from_elements_at_0_K_eV": {"Mg": -1.08, "Ga": -0.81}, "in_equilibrium_with": ["solid K₂NaSb (structure by analogy)", "solid KNa₂Sb from the Materials Project", "solid K₅Sb₄ from the Materials Project", "solid KMgSb from the Materials Project"]}, "unpaired_electrons": {"0": 1, "-1": 0}, "capture_of_a_carrier": {"charge_before": 0, "captures": "electron", "zero_phonon_line_eV": 0.61, "relaxation_energy_eV": 0.42, "mean_phonon_energy_meV": 18, "huang_rhys_factor": 23.4, "classical_barrier_to_nonradiative_capture_eV": 0.02, "emission_peak_if_radiative_eV": null, "emission_width_at_300_K_eV": null}}, "structure": {"cell": {"a": 10.103, "c": 10.422}, "sites": [["K", "12k", 0.208, 0.416, 0.5384], ["Na", "6h", 0.1153, 0.2306, 0.25], ["Ga", "2c", "1/3", "2/3", 0.25], ["Sb", "2a", 0, 0, 0], ["Sb", "6h", 0.482, 0.964, 0.25]], "relaxed_in": "r²SCAN+rVV10", "starting_structure": "a calculated one from the Materials Project"}, "ground_state": {"method": "r²SCAN+rVV10", "program": "our DFT code", "energy_above_hull_meV_per_atom": 0, "magnetic_order": "none"}, "notes_on_the_results": {"notes": ["Aligned by the mean electrostatic potential, HSE06's valence-band top lies 0.16 eV below r²SCAN+rVV10's, and its conduction-band bottom 0.11 eV above r²SCAN+rVV10's, whose gap is 1.11 eV with the supercell's settings. These values leave out spin–orbit coupling, which narrows the ground state's gap by 0.07 eV. Unless it is said below, a deep level stays put while those edges move, so its depth changes by that edge's shift.", "At the level (0/−1) the hole is localised on a pair of Sb that were 4.72 Å apart. Its energy is taken from the orbital that it empties, in the distorted cell with that orbital filled, since r²SCAN would spread it out, and moves with the valence-band top from r²SCAN to HSE06. It isn't known whether the defect can turn positive, since no starting structure put a second hole into the first one's distortion.", "At a charge of −1, it has 3 Sb at 2.73 Å, where Ga had 3 Sb at 2.60 Å. At a charge of 0 the defect has the localised hole. It is shared by two Sb, which close from 4.72 to 4.38 Å and hold 37% of its orbital each.", "At a charge of +1 it or the atoms near it can rearrange, but the best such structure that was found misses being stable by 0.36 eV where it comes nearest: it has 3 Sb at 2.59 to 2.74 Å, where Ga had 3 Sb at 2.60 Å, and lies 0.9 Å off the site, and 2 Sb atoms have moved 0.7 to 0.8 Å off their sites, and two Sb have formed a bond of 3.19 Å.", "At a charge of 0 the defect can capture an electron from the conduction-band bottom, which frees 0.61 eV. The atoms then move, by 4.6 amu^½ Å in mass-weighted distance, and give 0.42 eV to phonons, so the emission peaks at 0.19 eV. Of that relaxation, 0.07 eV is the correction for the cell's size, mostly for the ions' polarisation beyond it. The motion and its forces are only those within the cell. By the forces that set off that motion, the phonons' mean energy is 18 meV, and so the Huang–Rhys factor is 23. That makes the band 0.20 eV wide at half its height in the cold, and 0.35 eV at 300 K. The two states' parabolas cross 0.02 eV up, which is the classical barrier to capture without light. Any error in HSE06's gap passes into these energies. Stiff modes rule the phonons' mean energy, so the Huang–Rhys factor is a lower bound. By these energies so much of what the capture frees goes to phonons that it would hardly give light, so its peak and width are only for information. In our tests in GaN, this method's emission peaks were 0.15 to 0.9 eV too low.", "With the Fermi level less than 0.11 eV below the conduction-band bottom its energy is below zero, so it would form until it had pushed the Fermi level back."]}, "run_times": {"this_property": ["Our DFT code, r²SCAN single point (28 atoms, 3×3×3 k-mesh): 24 s on 4 vCPUs (AMD EPYC).", "Our DFT code, r²SCAN single point (28 atoms, 4×4×4 k-mesh): 7 s on 16 vCPUs (AMD EPYC).", "Our DFT code, r²SCAN single point with band energies, 3 runs (28 atoms, 3×3×3 k-mesh): from 12 s (bands at 6 k-points) to 18 s (bands at 18 k-points) on 16 vCPUs (AMD EPYC), summing to 45 s.", "Our DFT code, r²SCAN single point with band energies (28 atoms, 3×3×3 k-mesh, bands at 4 k-points): 36 s on 4 vCPUs (AMD EPYC).", "Our DFT code, HSE06 single point with band energies (28 atoms, 2×2×2 k-mesh, bands at 1 k-point): 2.2 min on 32 vCPUs (AMD EPYC).", "Our DFT code, r²SCAN DFPT Γ-point phonons, permittivity and Born charges with their ground state (28 atoms, 3×3×3 k-mesh, 4×4×4 k-mesh for the density and further k-points of its own for the field's response): 5.2 min on 16 vCPUs (AMD EPYC).", "pydefect, finite-size charge corrections, 16 runs: 2 to 4 s each on 4 vCPUs (AMD EPYC), summing to 42 s.", "Its runs, timed or not, include those on the perfect crystal, and any on an element, but not those behind its hull of competing phases."]}}